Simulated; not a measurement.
{"formula": "CsMoO2(PO4)", "space_group": "Fddd", "property": "refractive index and optical absorption", "method": {"name": "r²SCAN by independent particles, moved to HSE06's gap, without excitons, local fields, phonons or spin–orbit coupling", "program": "dft", "known_error": "In our tests on 54 crystals with direct gaps over 1.2 eV, it missed the refractive index measured below the gap by 3% on average, while Abbe numbers were about a quarter too high, and absorption near the edge was often only half the measured."}, "notes": ["The onsets share the error of HSE06's gap. In our tests on 35 oxides of early transition metals to which it gave over 4 eV, HSE06's gap was always wider than the measured one, mostly an edge of absorption, by 1.0 eV on average.", "The remaining notes are on the crystal's structure and ground state.", "In a wide-gap oxide of Ti, V, Nb, Ta, Mo or W, the gap in r²SCAN is typically 0 to 15% below the measured edge of absorption, by our tests."], "values": {"refractive_index_at_long_wavelengths": 1.84, "electronic_permittivity": 3.4, "refractive_index_at_589_nm": 1.89, "refractive_index_at_589_nm_by_polarisation": {"along a": 1.86, "along b": 1.86, "along c": 1.94}, "birefringence_at_long_wavelengths": 0.078, "birefringence_at_589_nm": 0.088, "abbe_number": 27, "onset_of_direct_absorption_at_1_per_μm_eV": 4.38, "onset_above_band_gap_eV": 0.07, "onset_of_direct_absorption_at_10_per_μm_eV": 4.64, "direct_absorption_at_589_nm_per_μm": 0, "efficiency_of_an_ideal_solar_cell_0.5_μm_thick_by_direct_absorption_percent": 0.0}, "structure": {"origin_choice": 2, "cell": {"a": 11.006, "b": 12.787, "c": 16.161}, "sites": [["Cs", "16e", 0.317, 0.125, 0.125], ["Mo", "16f", 0.125, 0.4077, 0.125], ["P", "16g", 0.125, 0.125, 0.4954], ["O", "32h", 0.0297, 0.073, 0.4373], ["O", "32h", 0.0656, 0.0393, 0.7032], ["O", "32h", 0.0619, 0.3232, 0.194]], "relaxed_in": "r²SCAN", "starting_structure": "a measured one from the Crystallography Open Database"}, "ground_state": {"method": "r²SCAN", "program": "dft", "energy_above_hull_meV_per_atom": 0, "magnetic_order": "none"}, "notes_on_the_results": {"notes": ["Every transition is moved up by 1.19 eV, which makes the least direct gap 4.38 eV, as in HSE06. The band gap in HSE06 is 4.32 eV, and without phonons nothing is absorbed between the two.", "The transition across r²SCAN's least direct gap, at Γ, is forbidden or nearly so: its Kane energy 2|p|²/m is under 0.01 eV. The first transition at that point whose mean Kane energy is 1 eV or more lies 1.08 eV higher.", "Some polarisation reaches 1 per μm at 4.38 eV, and at 4.64 eV all of them do, a spread of 0.25 eV. By axis, it is first reached at 4.38 eV along a, 4.64 eV along b and 4.41 eV along c.", "Up to 11 eV, the mean ε₂, smoothed, has peaks of 3.1 at 5.3 eV, 4.8 at 6.4 eV, 2.2 at 8.6 eV and 3.1 at 9.4 eV."]}, "run_times": {"this_property": ["HSE06 single point with band energies (36 atoms, 16 k-points, bands at 2 k-points): 47 s on 16 vCPUs (AMD EPYC).", "r²SCAN single point with independent-particle optics, 2 runs (36 atoms, 32 k-points): 54 s (1 k-point for the optics, 79 empty bands) and 12 min (137 empty bands) on 4 vCPUs (AMD EPYC).", "Together these used 62 vCPU-minutes."]}}